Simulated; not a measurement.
{"formula": "Cu2WO4", "space_group": "P-1", "property": "spontaneous polarisation and its reversal", "method": {"name": "the symmetry of the structure as r²SCAN relaxed it, within 0.03 Å", "program": "dft", "known_error": "A shallow polar well can be lost in this method, as that of SbSI, a real ferroelectric, was in our tests."}, "notes": ["The values leave out spin–orbit coupling.", "The remaining notes are on the crystal's structure and ground state.", "r²SCAN binds monovalent Cu in oxides too weakly against divalent Cu and the metal, by about 0.1 eV for each Cu atom in our test against measurement. So it makes Cu₂O unstable against CuO and Cu, though the real one is stable.", "r²SCAN puts Cu's and Ag's filled d levels too high, so such a compound's gap is typically 0.8 to 1.5 eV too narrow, and can close."], "caution": "The crystal's structure or ground state is in some doubt; see the notes after the results.", "values": {"spontaneous_polarisation_μC_per_cm2": 0}, "structure": {"cell": {"a": 5.861, "b": 7.892, "c": 8.141, "alpha": 110.18, "beta": 95.09, "gamma": 92.99}, "sites": [["Cu", "1a", 0, 0, 0], ["Cu", "1b", 0, 0, 0.5], ["Cu", "2i", 0.1282, 0.3615, 0.0479], ["Cu", "2i", 0.1429, 0.2423, 0.3368], ["Cu", "2i", 0.2193, 0.7041, 0.4013], ["W", "2i", 0.3476, 0.6381, 0.7748], ["W", "2i", 0.4913, 0.0719, 0.82], ["O", "2i", 0.1342, 0.6644, 0.6026], ["O", "2i", 0.1391, 0.5417, 0.8756], ["O", "2i", 0.2494, 0.0651, 0.6695], ["O", "2i", 0.28, 0.8217, 0.2473], ["O", "2i", 0.2921, 0.9226, 0.9488], ["O", "2i", 0.4196, 0.287, 0.0085], ["O", "2i", 0.4341, 0.1735, 0.2867], ["O", "2i", 0.4892, 0.4537, 0.6582]], "relaxed_in": "r²SCAN", "starting_structure": "a calculated one from the Materials Project"}, "ground_state": {"method": "r²SCAN", "program": "dft", "energy_above_hull_meV_per_atom": 54, "magnetic_order": "none"}, "notes_on_the_results": {"notes": ["The polar starting structure relaxes into one that isn't polar, and so has nothing to reverse.", "The remaining notes are on the crystal's structure and ground state.", "The crystal's relaxation began in space group P1 with 28 atoms in the primitive cell, and ended within 0.03 Å of the higher symmetry of space group P-1.", "Learned potentials relaxed some other structures of this formula and put them higher, and DFT didn't calculate them, so one may still be lower."]}}